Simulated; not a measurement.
{"formula": "AgGa2AsSe2", "space_group": "I-4m2", "property": "lattice thermal conductivity", "of": {"temperature_K": 600}, "method": {"name": "the phonons' Boltzmann equation with three-phonon, four-phonon and isotope scattering, and wave-like tunnelling between branches, on forces from r²SCAN+rVV10", "program": "The DFT code, phono3py 4.13 and FourPhonon 1.3, with our own scripts for the force constants", "known_error": "In our tests near 300 K, some in PBEsol, crystals that were too anharmonic for this method or had imaginary modes came out at 0.3 to 4 times the measured value."}, "notes": ["The crystal is taken as perfectly ordered, and any mixing of its elements on one kind of site, as in a solid solution, would usually lower the conductivity, and greatly if their masses differ widely.", "Wavevectors q are in the reciprocal axes of the conventional cell.", "The remaining notes are on the crystal's structure and ground state.", "r²SCAN+rVV10 puts Cu's and Ag's filled d levels too high, so such a compound's gap is typically 0.6 to 1.1 eV too narrow, and can close."], "caution": "Some of these results are doubtful; see the notes after them.", "values": {"conductivity_W_per_m_K": null}, "structure": {"cell": {"a": 3.963, "c": 18.236}, "sites": [["Ag", "2a", 0, 0, 0], ["Ga", "4e", 0, 0, 0.3273], ["As", "2c", 0, 0.5, 0.25], ["Se", "4f", 0, 0.5, 0.5946]], "relaxed_in": "r²SCAN+rVV10", "starting_structure": "a calculated one, made by putting other elements into a structure from the Materials Project or the Crystallography Open Database and relaxing it with the learned potential PET-OMat"}, "ground_state": {"method": "r²SCAN+rVV10", "program": "dft", "energy_above_hull_meV_per_atom": 24, "magnetic_order": "none"}, "notes_on_the_results": {"notes": ["The conductivity isn't settled, since at 600 K the calculated widths of its phonons are on average 9.3% of their frequencies, and we trust this perturbation theory only up to 8%. Without four-phonon scattering, whose calculated rates are unsure once they are so high, the mean width would be 6.2%. The fitted force constants give no imaginary phonon.", "The solution itself came to 0.83 W/(m K), as a mean over directions. That and the figures below may be far off, and count as no values. In our tests, crystals that were too anharmonic mostly came out at 0.4 to 0.9 times their measured conductivities, but CuI at 4 times. The force constants were fitted to the forces in 156 randomly displaced supercells, with Born charges found by perturbation theory with r²SCAN.", "By direction, the solution came to 1.03 W/(m K) in the plane of a and b, and 0.42 along c.", "The heat capacity is 1.71 MJ/(m³ K). In displacements as large as classical thermal motion's, the cubic forces are 28% of the harmonic ones. The strongest bonds set that figure, which says little of a loosely held atom. Over all the modes, most of which carry little heat, the phonons' widths are on average 9.3% of their frequencies, and would be 6.2% without four-phonon scattering. Four-phonon collisions make 39% of the scattering of those that carry the heat.", "Half of the heat is carried by phonons below 62 cm⁻¹, and nine tenths below 164, in a spectrum that reaches 287. Half is carried by free paths of over 3.6 nm, in modes that hold 3.5% of the heat capacity. Half is carried by phonons that are faster than 1.6 km/s, and half by those that live longer than 2.0 ps. These medians follow whichever modes still carry the heat, so more scattering can raise them. Those figures are of the mean over directions. In the worst one, half of the heat is carried by modes that hold 0.10% of the heat capacity, and the carriers' velocities have a median component that way of 1.4 km/s, and their lifetimes a median of 4.1 ps. In the best, those are 2.2%, 1.5 km/s and 2.0 ps.", "By frequency, in steps of 25 cm⁻¹ from zero, the shares of the heat are 19, 18, 28, 18, 4, 2, 2, 1, 1 and 3%, with 4% above 250. By branch, counted from the lowest at each wavevector, the first 6 carry 10, 11, 13, 17, 17 and 9%, and the other 12 together 21%.", "These are the 8 modes with the largest shares of the heat on this mesh of 2,166 wavevectors, each with its number of equivalent wavevectors, its frequency, speed and lifetime, and their joint share: branch 1 at q = (1/19, 0, 0), ×4, 7 cm⁻¹, 1.6 km/s, 130 ps, 4.2%; branch 2 at q = (1/19, 0, 0), ×4, 9 cm⁻¹, 2.1 km/s, 38 ps, 2.1%; branch 3 at q = (1/19, 0, 0), ×4, 19 cm⁻¹, 3.7 km/s, 12 ps, 2.1%; branch 3 at q = (0, 0, 1/3), ×2, 25 cm⁻¹, 4.1 km/s, 12 ps, 1.9%; branch 2 at q = (1/19, 0, 1/3), ×8, 15 cm⁻¹, 1.8 km/s, 15 ps, 1.3%; branch 5 at q = (2/19, 1/19, 1/3), ×16, 54 cm⁻¹, 3.7 km/s, 2.3 ps, 1.3%; branch 1 at q = (1/19, 0, 1/3), ×8, 13 cm⁻¹, 1.4 km/s, 14 ps, 0.9%; branch 1 at q = (1/19, 1/19, 1/3), ×8, 14 cm⁻¹, 1.5 km/s, 15 ps, 0.9%. The modes nearest Γ also stand for the longer waves that the mesh misses, so their shares, and those of the lowest frequencies, depend on the mesh. The four-phonon rates are sampled at random, so the lifetime and share of a mode that is scattered mostly that way can be far off.", "It would be 63% higher without four-phonon scattering, the same with one isotope of each element, and 1% lower by relaxation times, which treat every collision as resisting the flow. Tunnelling between modes gives 22% of it, or 0.18 W/(m K), which is left out of the shares of the heat above. Our own correction for the longest sound waves, which phono3py's mesh samples poorly, gives 5% of the conductivity. In grains of 100 nm, whose walls scatter every phonon, it is 0.76 W/(m K), or 92% as much. Of the heat in those grains, tunnelling aside, half is carried below 66 cm⁻¹ and nine tenths below 172, and the lowest three branches carry 29%. With the bulk crystal's tunnelling, the conductivity within such a grain is 0.95 W/(m K) along a, 0.95 along b and 0.38 along c. Tunnelling isn't calculated again for the mean values without four-phonon scattering, with one isotope of each element and in grains, but is held at 0.18 W/(m K).", "By the fitted force constants, the lowest optical mode at Γ is 33 cm⁻¹, moving the atoms mostly perpendicular to c, with 51% of its kinetic energy on Ag, 22% on Se and 18% on Ga; and the lowest mode of the waves that double the cell, at the zone-boundary point q = (0, 0, 1), is 21 cm⁻¹, moving the atoms mostly perpendicular to c, with 51% of its kinetic energy on Ag, 28% on Se and 14% on Ga. Under 40 cm⁻¹ the fit can be off by tens of cm⁻¹, and can hide a weak instability.", "At 600 K its phonons are strongly damped. Heat then also shifts their frequencies, which is left out, and can change the value by a third or more.", "A separate calculation of its harmonic spectrum, by frozen waves, found no imaginary mode at its own wavevectors."]}, "run_times": {"this_property": ["Drawing of randomly displaced supercells: 1 s on 4 vCPUs (Intel Xeon).", "r²SCAN+rVV10 single point, 80 runs: from 23 s (18 atoms, 45 k-points) to 4.8 min (30 atoms, 4×4×4 k-mesh) on 4 vCPUs, summing to 89 min.", "r²SCAN+rVV10 single point, 66 runs: from 9 s (18 atoms, 45 k-points) to 47 s (30 atoms, 4×4×4 k-mesh) on 16 vCPUs, summing to 22 min.", "r²SCAN+rVV10 single point, 14 runs: from 3 s (24 atoms, 50 k-points) to 4 s (30 atoms, 42 k-points) on one H100 GPU, summing to 49 s.", "r²SCAN DFPT permittivity and Born charges with their ground state (6 atoms, 256 k-points, further k-points of its own for the field's response): 28 s on 16 vCPUs (AMD EPYC).", "phono3py and FourPhonon, phonon Boltzmann transport with three-phonon scattering and randomly sampled four-phonon processes, after a fit of force constants to given forces (6 atoms, 2,166 three-phonon q-points): 2.4 min on 16 vCPUs (Intel Xeon).", "Together these used 12 vCPU-hours and 49 s of an H100."]}}